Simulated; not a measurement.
{"formula": "La2Ag4Zn5", "space_group": "Fmmm", "property": "optical response and colour of a metal", "method": {"name": "r²SCAN", "program": "dft", "known_error": "In our tests on 21 metals, its reflectance near 633 nm missed the measured one by 4 percentage points in the median, but by 19 to 28 in copper, TiN and AuAl₂, and in an earlier test by 38 in VN."}, "notes": ["The spectrum is that of independent particles, without local fields or spin–orbit coupling. The free electrons' damping isn't calculated, but taken as 0.1 eV. The transitions between bands are smeared by 0.1 eV, and their lifetimes, which would smooth peaks and dips, are left out.", "A reflectance is a flat surface's at normal incidence, and the colour is that of its mirror reflection in daylight. They and ε are means over polarisations. The film is free-standing and has that mean ε, and the sunlight is AM1.5G. The sphere is far smaller than the wavelength, and a value for a range is a mean over photon energy.", "r²SCAN puts the filled d bands of Ag too high, so any transitions from them begin too low, in a true metal by some tenths of an eV. r²SCAN misplaces the f levels of La, so the transitions from or to them are unreliable.", "The lowest plasmon is taken as the first energy at which ε₁ rises through zero with an ε₂ under 2, or under 5 if that zero is sharp. The strongest peak of energy loss can lie far higher. Over 8 eV ε₁ often grazes zero, so the plasmon can be many eV wide, and another zero could have counted. Its energy hasn't been tested against measurement."], "values": {"unscreened_plasma_energy_of_free_electrons_eV": 3.82, "least_unscreened_plasma_energy_over_polarisations_eV": 3.3, "polarisation_of_plasmon_and_onset": "along b", "lowest_plasmon_eV": 11.34, "interband_onset_eV": null, "reflectance_percent": {"450 nm": 53, "550 nm": 59, "633 nm": 59, "650 nm": 60}, "permittivity_at_633_nm": {"ε1": -6.2, "ε2": 17}, "interband_ε2": {"0.5 eV": 76, "0.75 eV": 50, "1 eV": 42, "1.25 eV": 29, "1.5 eV": 22, "2 eV": 16, "3 eV": 8.7, "5 eV": 5.7}, "plasmonic_quality_−ε1/ε2_at_633_nm": 0.37, "colour_CIELAB": {"L*": 81, "a*": -2, "b*": 5, "C*": 6}, "sunlight_absorbed_by_an_opaque_piece_percent": 37, "daylight_through_a_10_nm_film_percent": 28, "width_of_hyperbolic_range_eV": 0.0, "absorption_of_a_small_sphere_in_water_um2_per_um3": {"400 to 700 nm": 22, "700 to 1350 nm": 5.2}, "mean_interband_ε2_from_800_to_2500_nm": 40}, "structure": {"cell": {"a": 5.566, "b": 9.438, "c": 16.974}, "sites": [["La", "8i", 0, 0, 0.3693], ["Ag", "16m", 0, 0.1578, 0.13], ["Zn", "4a", 0, 0, 0], ["Zn", "8e", 0.25, 0.25, 0], ["Zn", "8f", 0.25, 0.25, 0.25]], "relaxed_in": "r²SCAN", "starting_structure": "a guess, made by putting other elements into a known structure and scaling its cell"}, "ground_state": {"method": "r²SCAN", "program": "dft", "energy_above_hull_meV_per_atom": 37, "magnetic_order": "none"}, "notes_on_the_results": {"notes": ["The free electrons' plasma energy is 3.82 eV (4.0 along a, 4.1 along b and 3.3 along c). The plasmon is given for light polarised along b, where the crystal conducts best. With the transitions between bands, the lowest plasmon lies at 11.34 eV, where that polarisation's ε₁ rises through zero and ε₂, with the free electrons' part, is 0.91.", "For light polarised along b, the ε₂ of the transitions between bands is already over 1 at 0.3 eV, the lowest energy that is looked at, so no onset is given. A clear window, in which it stays under 1 just above the plasmon, is looked for only where the plasmon lies under 5 eV.", "At 633 nm, depending on the polarisation, it reflects 59% along a, 55% along b and 64% along c, a contrast of 9 points.", "The absorption of a small sphere of it in water has no strong, clear peak between 0.5 and 5 eV, but rises to 90 μm² per μm³ by 5 eV. The sphere's plasmon needs ε₁ near −3.5 and a small ε₂.", "From 3.27 eV to 3.75 eV, ε₁ is negative for one polarisation and positive for another. But to count as hyperbolic it has to be larger in size than ε₂ in both, and no such range is 0.05 eV wide. Within that stretch it comes nearest at 3.52 eV, where ε is −3.9 + 11i along a, −1.6 + 8.5i along b and 2.6 + 8.4i along c."]}, "run_times": {"this_property": ["r²SCAN single point with independent-particle optics (11 atoms, 288 k-points, 144-point k-mesh for the optics, 169 bands, k·p interpolation between the k-points): 2.1 min on 4 vCPUs (AMD EPYC)."]}}